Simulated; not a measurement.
{"series": "H2* + Cl* → HCl* + H* on C54-TiSi₂(111)", "what_changes": "the layer that covers the face", "about": "These values are gathered from the members' own records, and the series may have further members that aren't given here. A pair of members is compared in the methods that have both. The methods disagree on it if two put it in opposite orders, each by more than any stated margin, and it's otherwise too close to tell if one is within that margin. Signs are counted likewise. A percentage is null where the mean size is within the margin. Agreement between methods doesn't show that they're right.", "quantities": [{"quantity": "the top above the reactants, in eV", "methods_and_checks": ["Plane-wave PAW DFT. rev-vdW-DF2 made the structures and vibrations, from starts that learned potentials proposed, and r²SCAN+rVV10, optB88-vdW and RPBE are single points on those structures. optB88-vdW is close kin to rev-vdW-DF2, so their agreement shows little. RPBE has no dispersion, so it binds large fragments too weakly, to the slab and to each other. A star marks what is adsorbed. Energies are electronic, with no zero-point energy unless they say so. PET-MAD ran with D3 dispersion. A covered cell keeps its whole layer, and no barrier to getting through that is counted. Against 15 barriers of small molecules on Ru, Rh, Ir and NiAl, derived from measurements (three are those of functionals that match molecular beams, one of them RPBE), the mean absolute error was 0.41 eV (46% of the mean size) in rev-vdW-DF2, 0.50 (55%) in r²SCAN+rVV10, 0.35 (39%) in optB88-vdW and 0.16 (18%) in RPBE. On average rev-vdW-DF2 put the 7 from the gas 0.56 eV (77%) too low, the 5 splittings on the surface 0.29 eV (31%) too low and the 3 recombinations 0.28 eV (22%) too high. In rev-vdW-DF2, 29 differences between them of over 0.2 eV (0.87 on average) were 58% off, and 86% had the right sign. So rev-vdW-DF2 missed our pass mark (0.2 eV and 25%, with differences under 50% off and 85% right in sign). RPBE met it. Trends between faces are barely tested. No measured case had a halogen, a precursor or a large ligand, or was on Mo or a silicide. That check is of clean faces. Among spectators only two values were checked, water's binding among O on Ru and CO's barrier to burning among O on Rh (with 0.44 of a layer, against the measured 0.5), and the mean absolute error was 0.18 eV (20% of the mean size) in rev-vdW-DF2, 0.33 (37%) in r²SCAN+rVV10, 0.18 (21%) in optB88-vdW and 0.27 (30%) in RPBE. These are too few for a pass."], "members": [{"member": "none", "rev-vdW-DF2": 0.92, "r²SCAN+rVV10": 0.96, "optB88-vdW": 0.99, "RPBE": 0.95}, {"member": "Cl*, 14 in the cell, or 10.3 a nm²", "note": "Its own record lists doubts. ", "rev-vdW-DF2": 1.51, "r²SCAN+rVV10": 1.58, "optB88-vdW": 1.69, "RPBE": 1.82}], "agreement": {"margin": 0.05, "all methods but RPBE": {"on_each_member's_sign": {"agree": 2, "disagree": 0}, "on_each_pair's_order": {"agree": 1, "disagree": 0}}, "all methods": {"on_each_member's_sign": {"agree": 2, "disagree": 0}, "on_each_pair's_order": {"agree": 1, "disagree": 0}}, "r²SCAN+rVV10 against rev-vdW-DF2": {"on_each_member's_sign": {"agree": 2, "disagree": 0}, "on_each_pair's_order": {"agree": 1, "disagree": 0}, "mean_difference": 0.055, "mean_absolute_difference_as_percent_of_the_mean_size": 4.5, "mean_absolute_difference_in_changes_between_members_as_percent_of_their_mean_size": 5.1}, "optB88-vdW against rev-vdW-DF2": {"on_each_member's_sign": {"agree": 2, "disagree": 0}, "on_each_pair's_order": {"agree": 1, "disagree": 0}, "mean_difference": 0.125, "mean_absolute_difference_as_percent_of_the_mean_size": 10.3, "mean_absolute_difference_in_changes_between_members_as_percent_of_their_mean_size": 18.6}, "RPBE against rev-vdW-DF2": {"on_each_member's_sign": {"agree": 2, "disagree": 0}, "on_each_pair's_order": {"agree": 1, "disagree": 0}, "mean_difference": 0.17, "mean_absolute_difference_as_percent_of_the_mean_size": 14.0, "mean_absolute_difference_in_changes_between_members_as_percent_of_their_mean_size": 47.5}}}]}